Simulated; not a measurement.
{"formula": "RbTlInCl6", "space_group": "P312", "property": "Bader charges", "method": {"name": "r²SCAN+rVV10, with Bader's analysis of the density", "program": "our DFT code", "known_error": "In our tests on over 100 crystals, our DFT code's and VASP's mean charges of an element differed by 0.01 e in the median, and by about 0.3 e at most, in perchlorates, where our DFT code's match a calculation with all the electrons."}, "notes": ["A Bader charge is not an oxidation state: in a salt it's usually smaller, and in an alloy it also counts how the atoms share the space.", "Our own script averages the atoms' charges, and gives any maximum of the density on a bond between two like atoms of a non-metal or metalloid to those atoms.", "The values leave out spin–orbit coupling.", "The remaining notes are on the crystal's structure and ground state.", "r²SCAN+rVV10 can choose the wrong magnetic order, or give one to a crystal that really has none."], "caution": "The crystal's structure or ground state is in some doubt; see the notes after the results.", "structure": {"cell": {"a": 7.011, "c": 6.832}, "sites": [["Rb", "1a", 0, 0, 0], ["Tl", "1d", "1/3", "2/3", 0.5], ["In", "1f", "2/3", "1/3", 0.5], ["Cl", "6l", 0.386, 0.0318, 0.7189]], "relaxed_in": "r²SCAN+rVV10", "starting_structure": "a calculated one from the Alexandria database"}, "values": {"mean_charges_e": {"Rb": 0.89, "Tl": 1.05, "In": 1.76, "Cl": -0.62}, "mean_basin_volumes_Å3": {"Rb": 28.9, "Tl": 23.8, "In": 13.6, "Cl": 34.5}}, "ground_state": {"method": "r²SCAN+rVV10", "program": "our DFT code", "energy_above_hull_meV_per_atom": 93, "magnetic_order": "antiferromagnetic"}, "notes_on_the_results": {"notes": ["The basins leave out 6% of the cell, where the density is under 0.001 electrons per bohr³.", "The remaining notes are on the crystal's structure and ground state.", "In r²SCAN+rVV10, a gap as narrow as this crystal's is often half the real one, or less.", "By the formula's charges, its Tl has a partly filled s shell, so in the real crystal those ions may split into two valences, and have no moments. In our tests the lowest forms of BaBiO₃, SrBiO₃ and BiO₂ had two Bi sites and no moments."]}, "run_times": {"this_property": ["Our DFT code, r²SCAN+rVV10 single point with Bader charges (18 atoms, 96 k-points, spin-polarised): 73 s on 16 vCPUs (Intel Xeon)."]}}